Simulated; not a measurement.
{"formula": "W3Mo9Ge4", "space_group": "Pm", "property": "Bader charges", "method": {"name": "r²SCAN, with Bader's analysis of the density", "program": "our DFT code", "known_error": "In our tests on over 100 crystals, our DFT code's and VASP's mean charges of an element differed by 0.01 e in the median, and by about 0.3 e at most, in perchlorates, where our DFT code's match a calculation with all the electrons."}, "notes": ["A Bader charge is not an oxidation state: in a salt it's usually smaller, and in an alloy it also counts how the atoms share the space.", "Our own script averages the atoms' charges, and gives any maximum of the density on a bond between two like atoms of a non-metal or metalloid to those atoms.", "Electrons between the atoms, as in an electride, count as an atom's unless the density has a maximum there.", "The values leave out spin–orbit coupling."], "structure": {"cell": {"a": 4.941, "b": 4.927, "c": 9.909, "beta": 90}, "sites": [["W", "1a", 0, 0, 0], ["W", "1a", 0.0024, 0, 0.4999], ["W", "1b", 0.2501, 0.5, 0.6239], ["Mo", "1a", -0.0001, 0, 0.25], ["Mo", "1a", 0.002, 0, 0.7501], ["Mo", "1b", 0.2503, 0.5, 0.1241], ["Mo", "1b", 0.7498, 0.5, 0.124], ["Mo", "1b", 0.7503, 0.5, 0.6242], ["Mo", "2c", 0.4992, 0.25, 0.3762], ["Mo", "2c", 0.4994, 0.25, 0.8754], ["Ge", "1a", 0.5, 0, 0.1262], ["Ge", "1a", 0.5031, 0, 0.6263], ["Ge", "1b", 0.9987, 0.5, 0.3733], ["Ge", "1b", 0.999, 0.5, 0.874]], "relaxed_in": "r²SCAN", "starting_structure": "a calculated one from the Materials Project"}, "values": {"mean_charges_e": {"W": 0.12, "Mo": 0.22, "Ge": -0.59}, "mean_basin_volumes_Å3": {"W": 16.0, "Mo": 14.8, "Ge": 15.1}}, "ground_state": {"method": "r²SCAN", "program": "our DFT code", "energy_above_hull_meV_per_atom": 49, "magnetic_order": "none"}, "run_times": {"this_property": ["Our DFT code, r²SCAN single point with Bader charges (16 atoms, 360 k-points): 33 s on 16 vCPUs (AMD EPYC)."]}}